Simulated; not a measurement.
{"formula": "SrYF5", "space_group": "C2/c", "property": "point defect", "of": {"defect": "S on F's site", "site": ["F", "4e", 0, 0.8757, 0.25]}, "method": {"name": "r²SCAN supercell at one k-point, searched from several starting structures in PBEsol, relaxed in VASP, given its energies by single points in our DFT code, corrected for its size, and set against HSE06's band edges", "program": "VASP 6.6.1 for the supercells' structures, with our DFT code for their energies, our DFT code for the band edges and the permittivity, and pydefect 0.10.1 for the correction", "known_error": "Twenty-four acceptors' levels were 0.26 eV from measured ones on average, and mostly too deep; formation energies were 0.5 eV off for Schottky and Frenkel pairs, nearly all in halides, and a like calculation of neutral oxygen vacancies was 0.8 eV off. All those tests but the oxygen vacancies' had VASP's energies for the supercells, and not our DFT code's. The cells weren't relaxed again in our DFT code, which would usually change the energies only slightly. A capture's relaxation and emission peak are more sensitive to that."}, "notes": ["The remaining notes are on the crystal's structure and ground state.", "The gap of a halide in r²SCAN is typically 25 to 35% too narrow, by our tests."], "caution": "Some of these results are doubtful; see the notes after them.", "structure": {"cell": {"a": 4.289, "b": 15.66, "c": 5.673, "beta": 93.2}, "sites": [["Sr", "4e", 0, 0.1766, 0.25], ["Y", "4e", 0, 0.4239, 0.25], ["F", "4e", 0, 0.8757, 0.25], ["F", "8f", 0.0081, 0.3106, 0.0007], ["F", "8f", 0.2354, 0.4617, 0.6028]], "relaxed_in": "r²SCAN", "starting_structure": "a calculated one, made by putting other elements into a structure from the Materials Project or the Crystallography Open Database and relaxing it with the learned potential PET-OMat"}, "values": {"host_band_gap_eV": 9.48, "stable_charges": [3, 1, 0, -1], "further_charges_may_be_stable": true, "transition_levels": [{"charges": "+3/+1", "above_valence_band_eV": 2.84, "below_conduction_band_eV": 6.64}, {"charges": "+1/0", "above_valence_band_eV": 3.83, "below_conduction_band_eV": 5.66}, {"charges": "0/-1", "above_valence_band_eV": 4.4, "below_conduction_band_eV": 5.08}], "formation_energy_with_fermi_level_at_valence_band_top_eV": {"+3": null, "+2": -3.32, "+1": null, "0": 3.08, "-1": 7.49}, "formation_energy_with_fermi_level_in_mid_gap_eV": 2.75, "growth_for_these_energies": {"favours_the_defect": "most", "chemical_potentials_from_elements_at_0_K_eV": {"S": 0.0, "F": -3.68}, "in_equilibrium_with": ["the phases into which the crystal would decompose, in its place", "elemental S", "solid YF₃ from the Materials Project", "solid Sr₄Y₃F₁₇ (structure by analogy)", "solid Sr₇Y₆SF₃₀ (structure by analogy)"]}, "unpaired_electrons": {"+3": null, "+1": null, "0": 1, "-1": 0}, "capture_of_a_carrier": {"charge_before": 0, "captures": "electron", "zero_phonon_line_eV": 5.08, "relaxation_energy_eV": 1.63, "mean_phonon_energy_meV": 44, "huang_rhys_factor": 36.9, "classical_barrier_to_nonradiative_capture_eV": 1.82, "emission_peak_if_radiative_eV": 3.45, "emission_width_at_300_K_eV": 0.76}}, "ground_state": {"method": "r²SCAN", "program": "our DFT code", "energy_above_hull_meV_per_atom": 16, "magnetic_order": "none"}, "notes_on_the_results": {"notes": ["Charges from +3 to −1 were calculated, in a supercell of 56 atoms whose images lie 9.8 Å apart. There, at one mean-value k-point, away from Γ, VASP relaxed 17 defect structures with PBEsol, and then, with r²SCAN, the best at each charge that the defect held. A relaxation stops, often at its first step in the second functional, once it is predicted to gain under 4 meV more in the first or 8 meV in the second, and that gain is counted. One that runs out of steps may have up to 50 meV left. The size correction (after Kumagai and Oba) uses a static permittivity of 8 to 32 by axis. Of three sites it is on the one that is lowest at a charge of −1, by 0.03 and 0.55 eV in PBEsol. Its other charges were started only there, and on another site its levels may differ.", "Aligned by the mean electrostatic potential, HSE06's valence-band top lies 1.06 eV below r²SCAN's, and its conduction-band bottom 0.38 eV above r²SCAN's, whose gap is 8.04 eV with the supercell's settings. Unless it is said below, a deep level stays put while those edges move, so its depth changes by that edge's shift.", "The formation energies and levels are from single points in our DFT code with r²SCAN, at the same k-point, on the structures that VASP relaxed: the perfect cell's and the defect's at charges of +3, +2, +1, 0 and −1. The elements' energies are our DFT code's too, as the chemical potentials are. The structures, the spins, the orbitals that decide which states count and the relaxation that follows a capture are VASP's. So are r²SCAN's own gap and band edges above, and the energy by which the perfect crystal traps a carrier, which therefore compares only roughly with the energies here.", "The level (+3/+1) takes more than one electron at once (negative U), and there the charge +2 lies 0.27 eV higher.", "At a charge of −1, it has 2 Y at 2.54 Å, 8 F at 2.76 to 3.03 Å and 2 Sr at 2.89 Å, where F had 2 Y at 2.27 Å, 6 F at 2.68 to 2.85 Å and 2 Sr at 2.95 Å, and lies 0.4 Å off the site. At a charge of 0, with one unpaired electron and 69% of the atoms' spin on one S, it has 8 F at 2.52 to 3.07 Å, 2 Y at 2.67 Å and 2 Sr at 2.98 Å, where F had 2 Y at 2.27 Å, 6 F at 2.68 to 2.85 Å and 2 Sr at 2.95 Å, and lies 0.5 Å off the site. At a charge of +1, it has 2 F at 1.97 to 2.02 Å, where F had 2 Y at 2.27 Å and 4 F at 2.68 to 2.71 Å (of which 2 Y are now 2.79 Å away and 2 F are now 3.15 to 3.19 Å away), and lies 0.7 Å off the site. At a charge of +3, it has 3 F at 1.70 to 2.06 Å, where F had 2 Y at 2.27 Å and 4 F at 2.68 to 2.71 Å (of which 2 Y are now 2.70 to 3.10 Å away and 2 F are now 3.19 to 3.32 Å away), and lies 1.3 Å off the site, and one F atom has moved 1.5 Å towards the defect's site.", "These energies put the crystal 16 meV per atom above its competing phases of other formulas, which is within the functional's error, so it is taken as level with them, which narrows the chemical potentials' range or fixes them.", "At a charge of 0 the defect can capture an electron from the conduction-band bottom, which frees 5.08 eV. The atoms then move, by 3.1 amu^½ Å in mass-weighted distance, and give 1.63 eV to phonons, so the emission peaks at 3.45 eV. Of that relaxation, 0.68 eV is the correction for the cell's size, mostly for the ions' polarisation beyond it. The motion and its forces are only those within the cell. By the forces that set off that motion, the phonons' mean energy is 44 meV, and so the Huang–Rhys factor is 37. That makes the band 0.63 eV wide at half its height in the cold, and 0.76 eV at 300 K. The two states' parabolas cross 1.8 eV up, which is the classical barrier to capture without light. Any error in HSE06's gap passes into these energies. Stiff modes rule the phonons' mean energy, so the Huang–Rhys factor is a lower bound. The electron is taken from its band's edge, though by this method it first traps itself in this crystal, by 1.15 eV, which would lower the zero-phonon line by as much. In our tests in GaN, this method's emission peaks were 0.15 to 0.9 eV too low.", "F₂ is taken as no richer than at 1000 K and 1 bar, and all else is at 0 K. With the Fermi level near enough to the valence-band top, or less than 2.00 eV below the conduction-band bottom, its energy is below zero, so it would form until it had pushed the Fermi level back.", "The size correction reaches 1.9 eV, so the energy at a charge of +3 is less sure. No charge more positive than +3 was calculated, though it may reach one, so a level may be missing, and the formation energy too high. Only the nearest neighbours are listed, so longer bonds may be left out. HSE06 often makes so wide a gap too narrow, by a few tenths of an eV or, in the widest, by over 2 eV, so levels may lie further from one edge or both than is given, and one just inside the true gap may be missed. The edges' error also passes into the formation energies of charged states, and of those with a shallow or localised carrier.", "With two or more holes, this defect may have a lower structure than the search found, since the atoms around it can then bond or move in more ways than were tried. So the values that this is likeliest to change aren't given, and the others are for the structures that were found."]}, "run_times": {"this_property": ["Our DFT code, r²SCAN single point (14 atoms, 48 k-points): 7 s on 4 vCPUs (AMD EPYC).", "Our DFT code, HSE06 single point with band energies (14 atoms, 36 k-points, bands at 3 k-points): 39 s on 16 vCPUs (AMD EPYC).", "Our DFT code, r²SCAN single point with band energies (14 atoms, 108 k-points, bands at 4 k-points): 11 s on 4 vCPUs (AMD EPYC).", "Our DFT code, r²SCAN DFPT Γ-point phonons, permittivity and Born charges with their ground state (14 atoms, 48 k-points, further k-points of its own for the field's response): 29 s on 16 vCPUs (AMD EPYC).", "pydefect, finite-size charge corrections, 20 runs: 2 to 3 s each on 4 vCPUs, summing to 43 s.", "Our DFT code, r²SCAN single point, 6 runs (56 atoms, 1 k-point): from 7 s to 37 s (spin-polarised, charged cell) on 4 vCPUs (Intel Xeon), summing to 2.3 min.", "Its runs, timed or not, include those on the perfect crystal, and any on an element, but not those behind its hull of competing phases."]}}